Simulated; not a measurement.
{"formula": "Fe2CoAl", "space_group": "Pmmm", "property": "plasma frequency and Fermi velocity", "method": {"name": "r²SCAN", "program": "The DFT code and BoltzTraP2 26.3.1", "known_error": "In our tests on 28 metals, its plasma frequencies missed the measured ones by 13% in the median and were mostly too high, most of all in the magnets Fe and FeSn, at 1.7 and 2.6 times the measured."}, "notes": ["BoltzTraP2 interpolated the bands from 666 irreducible k-points. The sums over the Fermi surface are at 300 K, without spin–orbit coupling. The plasma frequency is Drude's, unscreened. All electrons are taken to have one mean free path λ, which isn't calculated. Correlations that make electrons heavier are left out.", "These are the figures of the magnetic order that is given, and can change much with that order.", "The remaining notes are on the crystal's structure and ground state.", "r²SCAN puts the magnetic metals Cr, Fe and Co too low in energy beside many of their compounds, so one that has been made can seem unstable, most of all where that element is among its competing phases.", "r²SCAN can give a metal moments that are too large, or that the real one lacks, and can choose the wrong order."], "caution": "The crystal's structure or ground state is in some doubt; see the notes after the results.", "structure": {"cell": {"a": 2.944, "b": 3.955, "c": 4.052}, "sites": [["Fe", "1a", 0, 0, 0], ["Fe", "1f", 0.5, 0.5, 0], ["Co", "1d", 0.5, 0, 0.5], ["Al", "1g", 0, 0.5, 0.5]], "relaxed_in": "r²SCAN", "starting_structure": "a calculated one from the Alexandria database"}, "values": {"plasma_frequency_eV": 5.32, "rms_fermi_velocity_1e5_m_per_s": 4.58, "resistivity_times_mean_free_path_1e-16_ohm_m2": 9.56, "lowest_plasma_frequency_eV": 5.22, "highest_plasma_frequency_eV": 5.48, "resistivity_times_mean_free_path_along_best_axis_1e-16_ohm_m2": 9.3, "resistivity_times_mean_free_path_along_worst_axis_1e-16_ohm_m2": 9.79, "spin_polarisation_of_current_percent": 50}, "ground_state": {"method": "r²SCAN", "program": "dft", "energy_above_hull_meV_per_atom": 80, "magnetic_order": "ferromagnetic"}, "notes_on_the_results": {"notes": ["The plasma frequency is 5.48 eV along b, 5.26 along a and 5.22 along c, with a root mean square of 5.32.", "The resistivity times λ is 9.30 × 10⁻¹⁶ Ω m² along b, 9.59 along a and 9.79 along c, with a harmonic mean of 9.56.", "The mean plasma frequency is 4.61 eV for the majority spin and 2.66 eV for the minority spin, which add in squares. In these sums the two spins have 0.17 and 0.44 states per eV and atom, with root-mean-square velocities of 7.45 and 2.70 × 10⁵ m/s. With one relaxation time, the current's spin polarisation is 50%, in favour of the majority spin.", "The remaining notes are on the crystal's structure and ground state.", "Another structure of this formula, one from OQMD in space group F-43m, lies 11 meV per atom below the crystal."]}, "run_times": {"this_property": ["r²SCAN single point with band energies, 3 runs (4 atoms, 4,224 k-points, spin-polarised): from 12 s (bands at 246 k-points) to 18 s (bands at 320 k-points) on 16 vCPUs (AMD EPYC), summing to 45 s.", "BoltzTraP2, band interpolation and Boltzmann transport, 2 runs (4 atoms, 7 bands): 20 s (246 irreducible k-points) and 22 s (666 irreducible k-points) on 4 vCPUs (Intel Xeon).", "Together these used 15 vCPU-minutes."]}}